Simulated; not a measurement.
{"formula": "TlHgFeF6", "space_group": "P-31c", "property": "relaxed structure and formation energy", "method": {"name": "r²SCAN+U (U = 2.5 eV on Fe)", "program": "our DFT code", "known_error": "On oxides and halides with a U in our tests, it missed measured formation enthalpies by 0.03 eV per atom and volumes by 1% on average. Its competing phases and elements may have used any of our builds. Put on one zero, their energies agreed within 0.13 meV per atom in nine of ten, but about one magnetic run in fifty ended in another state."}, "notes": ["A learned potential took the relaxation's first steps, and DFT finished it. No distortion of lower symmetry was looked for, except any that an order of spins or orbitals brings, so the crystal may be unstable against one.", "The values with spin–orbit coupling rest on a further run, with no atom moved and the spins started along c. All the others leave it out. In our tests on six compounds, our DFT code and VASP differed by 0.01 eV per atom on average in the coupling's effect on the formation energy.", "The hull is built from a list of measured and predicted phases of these elements, in the same method. Most of those were relaxed by a learned potential and then loosely by DFT, which in a few left the potential's cell as it was.", "The energies of the metals with a U, and of O₂, F₂ and Cl₂, each have a shift that is fitted to measured formation enthalpies.", "In our tests on fluorides of Cr and Co, the method favoured the metal's higher valence by about 0.2 eV per metal atom, which bears on the energy above the hull.", "Our list of phases has no other structure of this formula, so none was compared.", "Its gap is called direct or indirect in the zone of the magnetic cell, which is twice as large as the crystal's primitive cell and folds its bands.", "In our tests on five chlorides and bromides, the gap in r²SCAN with a U was up to 1.5 eV too narrow. We have tested no fluoride, whose gap may be several eV too narrow.", "r²SCAN+U can choose the wrong magnetic order, or give one to a crystal that really has none."], "structure": {"cell": {"a": 5.812, "c": 11.1}, "sites": [["Tl", "2b", 0, 0, 0], ["Hg", "2c", "1/3", "2/3", 0.25], ["Fe", "2d", "2/3", "1/3", 0.25], ["F", "12i", 0.046, 0.4016, 0.651]], "relaxed_in": "r²SCAN+U (U = 2.5 eV on Fe)", "before_relaxation": {"source": "a calculated one from the Alexandria database", "space_group": "P-31c", "cell": {"a": 5.934, "c": 10.838}, "sites": [["Tl", "2b", 0, 0, 0], ["Hg", "2c", "1/3", "2/3", 0.25], ["Fe", "2d", "2/3", "1/3", 0.25], ["F", "12i", 0.0474, 0.404, 0.6482]]}}, "values": {"formation_energy_eV_per_atom": -2.13, "energy_above_hull_meV_per_atom": 46, "band_gap_eV": 2.77, "gap_is_direct": false, "least_direct_gap_eV": 2.92, "density_g_per_cm3": 5.88, "volume_Å3_per_atom": 18.04, "magnetic_order": "antiferromagnetic", "kind_of_order_is_decided_in_this_method": true, "net_moment_μB_per_formula_unit": 0.0, "formation_energy_with_spin_orbit_eV_per_atom": -2.1, "band_gap_with_spin_orbit_eV": 2.75, "dimensions_of_bonding": 3, "is_polar": false, "nearest_neighbours_Å": {"Fe–F": 1.95, "Hg–F": 2.31, "Tl–F": 2.78}, "neighbours": {"Tl": "6 F at 2.78 Å [TlF₆ octahedron]", "Hg": "6 F at 2.31 Å", "Fe": "6 F at 1.95 Å [FeF₆ octahedron, angles 84 to 94°]", "F": "1 Fe at 1.95 Å, 1 Hg at 2.31 Å (Fe–F–Hg 104°) and 1 Tl at 2.78 Å"}, "shortest_distances_of_other_pairs_Å": {"Hg–Fe": 3.36}, "lowest_mixture_of_other_formulas": [{"formula": "TlFeF4", "space_group": "C2/c", "share_of_atoms": 0.667, "formation_energy_eV_per_atom": -2.45, "structure_is_by_analogy": true}, {"formula": "HgF2", "space_group": "Fm-3m", "share_of_atoms": 0.333, "formation_energy_eV_per_atom": -1.628, "structure_is_from": "the Materials Project"}], "energy_above_that_mixture_meV_per_atom": 46}, "notes_on_the_results": {"notes": ["The lowest orders that were compared lie within 1 meV per magnetic atom of each other, so in this method the crystal would order only below about 10 K, if at all, unless other pairs of spins couple more strongly.", "Through its 6 F, Tl shares corners with 6 Hg and 6 Fe. Through its 6 F, Hg shares edges with 3 Fe, and corners with 6 Tl. Through its 6 F, Fe shares edges with 3 Hg, and corners with 6 Tl.", "The formation energy is relative to hcp Tl, solid Hg, Fe's fitted energy and F₂'s fitted energy.", "Occupations of the d shells' natural orbitals, out of 1 for each spin, with U = 2.5 eV on Fe: Fe, majority 0.99 × 5 and minority 0.21 × 2, 0.08 × 2, 0.07."]}, "run_times": {"relaxation_and_ground_state": ["The learned potential PET-OMat, first guess at the structure, which DFT may not use (18 atoms): 7 s on 4 vCPUs (AMD EPYC).", "Our DFT code, r²SCAN+U single point, 4 runs (18 atoms, spin-polarised): from 13 s (32 k-points, light settings) to 28 s (48 k-points) on 4 vCPUs (Intel Xeon), summing to 92 s.", "Our DFT code, r²SCAN+U single point, 4 runs (36 atoms, 16 k-points, spin-polarised, light settings): 6 to 22 s each on 16 vCPUs, summing to 48 s.", "Our DFT code, r²SCAN+U relaxation, 4 runs (spin-polarised): from 15 s (18 atoms, 150 k-points, 2 steps) to 1.8 min (36 atoms, 96 k-points, 2 steps) on 16 vCPUs (Intel Xeon), summing to 3.2 min.", "Our DFT code, r²SCAN+U single point (18 atoms, 32 k-points, light settings): 16 s on 4 vCPUs (Intel Xeon).", "Our DFT code, r²SCAN+U single point with band energies, 3 runs (36 atoms, spin-polarised): from 25 s (12 k-points, bands at 14 k-points) to 2.8 min (96 k-points, bands at 69 k-points) on 16 vCPUs (Intel Xeon), summing to 4.5 min.", "Our DFT code, r²SCAN+U+SOC single point with band energies (36 atoms, 12 k-points, bands at 14 k-points): 79 s on 16 vCPUs (Intel Xeon).", "Together these used 2.7 vCPU-hours."]}}